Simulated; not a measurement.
{"formula": "TiPtSn", "space_group": "F-43m", "property": "relaxed structure and ground state", "method": {"name": "LAK", "program": "VASP 6.6.1", "in_general": "The crystal is relaxed with density functional theory in VASP, a plane-wave PAW code, using LAK, a meta-GGA functional, with spin. DFT starts from a learned potential's guess (PET-MAD or PET-OMat) where that lies near the starting structure, and from the starting structure too where the guess goes far. A few collinear magnetic orders are tried wherever a moment survives, and the relaxation keeps the starting symmetry unless such an order lowers it. All this is at 0 K, for perfectly ordered crystals, without zero-point energy, spin–orbit coupling, a Hubbard U or long-range dispersion forces. VASP gives the energies, forces and stresses, and our own optimiser moves the atoms and the cell, with the stress corrected for the finite cutoff."}, "values": {"volume_Å3_per_atom": 20.4, "density_g_per_cm3": 9.81, "formation_energy_eV_per_atom": -0.841, "band_gap_eV": 1.02, "least_direct_gap_eV": 1.67, "magnetic_order": "none"}, "structure": {"cell": {"a": 6.256}, "sites": [["Ti", "4a", 0, 0, 0], ["Pt", "4c", 0.25, 0.25, 0.25], ["Sn", "4b", 0.5, 0.5, 0.5]], "relaxed_in": "LAK", "starting_structure": "a measured one from the Crystallography Open Database", "before_relaxation": {"space_group": "F-43m", "cell": {"a": 6.16}, "sites": [["Ti", "4a", 0, 0, 0], ["Pt", "4c", 0.25, 0.25, 0.25], ["Sn", "4b", 0.5, 0.5, 0.5]]}}, "measured": ["Measured at an unlisted temperature: a = 6.160 Å (Palstra et al., Journal of Magnetism and Magnetic Materials 67, 331, 1987; COD 1522660). The relaxed volume is 4.8% larger."], "notes_on_the_results": {"notes": ["Relaxed TiPtSn: space group F-43m, 3 atoms in the primitive cell, 20.40 Å³ per atom, 9.81 g/cm³", "Neighbours: Ti has 4 Pt at 2.71 Å and 6 Sn at 3.13 Å. Pt has 4 Ti at 2.71 Å and 4 Sn at 2.71 Å. Sn has 4 Pt at 2.71 Å and 6 Ti at 3.13 Å.", "Formation energy: −0.841 eV per atom, from ω-Ti (space group P6/mmm, ferrimagnetic in LAK, unlike the real metal; LAK puts this form 16 meV per atom lower than hcp Ti), fcc Pt (space group Fm-3m, ferromagnetic in LAK, unlike the real metal) and grey Sn (space group Fd-3m).", "Magnetism: no moments survive from a start with parallel spins.", "Band gap (LAK): 1.02 eV, indirect, from Γ to X. The least direct gap is 1.67 eV, at a point near k = (0.28, 0.28, 0). Here k is in the reciprocal axes of the conventional cell."]}, "run_times": {"this_calculation": ["VASP, LAK single point, 2 runs (3 atoms): 34 s (5×5×5 k-mesh, spin-polarised, light settings) and 45 s (7×7×7 k-mesh) on 4 vCPUs (Intel Xeon).", "The learned potential PET-OMat, finite-difference Hessian to precondition DFT's relaxation (3 atoms): 12 s on 4 vCPUs (AMD EPYC).", "VASP, LAK relaxation (3 atoms, 5×5×5 k-mesh, 3 steps): 68 s on 4 vCPUs (Intel Xeon).", "VASP, LAK single point with band energies (3 atoms, 5×5×5 k-mesh, bands at 61 k-points): 78 s on 4 vCPUs (Intel Xeon).", "Together these used 16 vCPU-minutes."]}}